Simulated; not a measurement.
{"formula": "Tl2ZrI4Cl2", "space_group": "C2/m", "property": "Bader charges", "method": {"name": "r²SCAN+rVV10, with Bader's analysis of the density", "program": "our DFT code", "known_error": "In our tests on over 100 crystals, our DFT code's and VASP's mean charges of an element differed by 0.01 e in the median, and by about 0.3 e at most, in perchlorates, where our DFT code's match a calculation with all the electrons."}, "notes": ["A Bader charge is not an oxidation state: in a salt it's usually smaller, and in an alloy it also counts how the atoms share the space.", "Our own script averages the atoms' charges, and gives any maximum of the density on a bond between two like atoms of a non-metal or metalloid to those atoms.", "The values leave out spin–orbit coupling.", "The remaining notes are on the crystal's structure and ground state.", "The gap of a halide in r²SCAN+rVV10 is typically 25 to 35% too narrow, by our tests."], "caution": "The crystal's structure or ground state is in some doubt; see the notes after the results.", "structure": {"cell": {"a": 12.592, "b": 8.098, "c": 8.09, "beta": 130.46}, "sites": [["Tl", "4i", 0.2514, 0, 0.7941], ["Zr", "2a", 0, 0, 0], ["I", "8j", 0.0309, 0.2503, 0.2804], ["Cl", "4i", 0.25, 0, 0.2036]], "relaxed_in": "r²SCAN+rVV10", "starting_structure": "a calculated one from the Alexandria database"}, "values": {"mean_charges_e": {"Tl": 0.7, "Zr": 2.19, "I": -0.56, "Cl": -0.69}, "mean_basin_volumes_Å3": {"Tl": 33.0, "Zr": 13.1, "I": 43.7, "Cl": 30.0}}, "ground_state": {"method": "r²SCAN+rVV10", "program": "our DFT code", "energy_above_hull_meV_per_atom": 10, "magnetic_order": "none"}, "notes_on_the_results": {"notes": ["The remaining notes are on the crystal's structure and ground state.", "The crystal's relaxation moved far from the starting structure."]}, "run_times": {"this_property": ["Our DFT code, r²SCAN+rVV10 single point with Bader charges (9 atoms, 5×5×5 k-mesh): 29 s on 4 vCPUs (AMD EPYC)."]}}